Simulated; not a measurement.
{"formula": "C8H7CuO2S", "space_group": "Pc", "property": "electric field gradients and quadrupole couplings", "method": {"name": "r²SCAN+rVV10", "program": "dft", "known_error": "In our tests on 74 crystals, 83 quadrupole couplings of various elements lay typically 10% from the measured ones, and within 25% four times in five, though small ones can be far off."}, "notes": ["The gradients are for atoms at rest. Vzz is the tensor's principal value of largest size. A coupling is the size of eQVzz/h, for the isotope's tabulated quadrupole moment Q (Stone, IAEA, INDC(NDS)-0833, 2021). A site's number counts its element's sites in the structure's order.", "Our tests had no ²H. Where water or a CH₃, NH₃ or NH₄ group turns, a measured coupling is an average, and can be far smaller.", "The remaining notes are on the crystal's structure and ground state.", "r²SCAN+rVV10 puts Cu's and Ag's filled d levels too high, so such a compound's gap is typically 0.6 to 1.1 eV too narrow, and can close."], "caution": "Some of these results are doubtful; see the notes after them.", "structure": {"cell": {"a": 3.854, "b": 19.069, "c": 6.259, "beta": 125.39}, "sites": [["Cu", "2a", 0.0205, 0.0213, 0.0108], ["H", "2a", 0.0019, 0.4349, -0.0034], ["H", "2a", 0.1183, 0.2447, 0.2334], ["H", "2a", 0.2067, 0.3063, 0.9194], ["H", "2a", 0.2166, 0.1196, 0.3698], ["H", "2a", 0.3374, 0.4658, 0.3279], ["H", "2a", 0.3027, 0.1809, 0.0571], ["H", "2a", 0.7758, 0.4638, 0.1631], ["C", "2a", 0.0458, 0.438, 0.1842], ["C", "2a", 0.1104, 0.3577, 0.4913], ["C", "2a", 0.1585, 0.2829, 0.5677], ["C", "2a", 0.1601, 0.2302, 0.4137], ["C", "2a", 0.208, 0.2652, 0.8002], ["C", "2a", 0.2129, 0.1606, 0.4896], ["C", "2a", 0.2602, 0.1956, 0.8765], ["C", "2a", 0.2657, 0.1432, 0.723], ["O", "2a", 0.0763, 0.3664, 0.2674], ["O", "2a", 0.1032, 0.4057, 0.6163], ["S", "2a", 0.3613, 0.0554, 0.8407]], "relaxed_in": "r²SCAN+rVV10", "starting_structure": "a measured one from the Crystallography Open Database"}, "values": {"sites": {"Cu": {"Vzz_1e21_V_per_m2": 12.1, "asymmetry": 0.07, "Vzz_axis": "at 86° to its shortest bond (to S)", "isotope": "63Cu", "quadrupole_coupling_size_MHz": 64.4, "highest_NQR_line_MHz": 32.2}, "H1": {"Vzz_1e21_V_per_m2": 2.74, "asymmetry": 0.09, "isotope": "2H", "quadrupole_coupling_size_MHz": 0.189, "highest_NQR_line_MHz": 0.147}, "H2": {"Vzz_1e21_V_per_m2": 2.92, "asymmetry": 0.06, "isotope": "2H", "quadrupole_coupling_size_MHz": 0.202, "highest_NQR_line_MHz": 0.154}, "H3": {"Vzz_1e21_V_per_m2": 2.82, "asymmetry": 0.04, "isotope": "2H", "quadrupole_coupling_size_MHz": 0.195, "highest_NQR_line_MHz": 0.148}, "H4": {"Vzz_1e21_V_per_m2": 2.84, "asymmetry": 0.08, "isotope": "2H", "quadrupole_coupling_size_MHz": 0.196, "highest_NQR_line_MHz": 0.151}, "H5": {"Vzz_1e21_V_per_m2": 2.78, "asymmetry": 0.07, "isotope": "2H", "quadrupole_coupling_size_MHz": 0.192, "highest_NQR_line_MHz": 0.147}, "H6": {"Vzz_1e21_V_per_m2": 2.91, "asymmetry": 0.08, "isotope": "2H", "quadrupole_coupling_size_MHz": 0.201, "highest_NQR_line_MHz": 0.155}, "H7": {"Vzz_1e21_V_per_m2": 2.79, "asymmetry": 0.09, "isotope": "2H", "quadrupole_coupling_size_MHz": 0.193, "highest_NQR_line_MHz": 0.149}, "C1": {"Vzz_1e21_V_per_m2": 5.18, "asymmetry": 0.05}, "C2": {"Vzz_1e21_V_per_m2": -3.27, "asymmetry": 0.94}, "C3": {"Vzz_1e21_V_per_m2": 2.07, "asymmetry": 0.65}, "C4": {"Vzz_1e21_V_per_m2": 3.31, "asymmetry": 0.05}, "C5": {"Vzz_1e21_V_per_m2": 3.4, "asymmetry": 0.05}, "C6": {"Vzz_1e21_V_per_m2": 2.34, "asymmetry": 0.26}, "C7": {"Vzz_1e21_V_per_m2": 2.5, "asymmetry": 0.23}, "C8": {"Vzz_1e21_V_per_m2": -2.86, "asymmetry": 0.23}, "O1": {"Vzz_1e21_V_per_m2": 15.4, "asymmetry": 0.36, "isotope": "17O", "quadrupole_coupling_size_MHz": 9.51, "highest_NQR_line_MHz": 2.78}, "O2": {"Vzz_1e21_V_per_m2": -14.7, "asymmetry": 0.03, "isotope": "17O", "quadrupole_coupling_size_MHz": 9.1, "highest_NQR_line_MHz": 2.73}, "S": {"Vzz_1e21_V_per_m2": 15.9, "asymmetry": 0.27, "isotope": "33S", "quadrupole_coupling_size_MHz": 26.7, "highest_NQR_line_MHz": 13.5}}}, "ground_state": {"method": "r²SCAN+rVV10", "program": "dft", "energy_above_hull_meV_per_atom": 201, "magnetic_order": "none"}, "notes_on_the_results": {"notes": ["Among the atoms of Cu, Vzz lies along 2 different directions.", "By Löwdin's projections, Cu's d orbitals hold 9.81 electrons, and dxy + dx²−y² − (dxz + dyz)/2 − dz² is −0.03, with z along the axis of Vzz. These counts move charge from anions to cations, so they compare only between sites with like neighbours, and to about 0.03 electron. A positive imbalance makes Vzz more positive, but uneven p orbitals, which aren't counted, often outweigh it.", "Where the asymmetry is near 1, Vzz's sign and axis say little.", "The remaining notes are on the crystal's structure and ground state.", "Its volume ends 6% smaller than in the measured structure from which it began. The calculation leaves out thermal and zero-point expansion."]}, "run_times": {"this_property": ["r²SCAN+rVV10 single point with electric field gradients (38 atoms, 96 k-points): 32 s on 16 vCPUs (AMD EPYC).", "r²SCAN+rVV10 single point (38 atoms, 96 k-points): 40 s on 16 vCPUs (AMD EPYC).", "Together these used 19 vCPU-minutes."]}}